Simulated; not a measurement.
{"formula": "BiRhSe", "space_group": "P2_13", "property": "doping limits", "method": {"name": "r²SCAN supercells of the charged native defects, at one k-point, corrected for their size, and set against HSE06's band edges", "program": "VASP 6.6.1, with our DFT code for the band edges and the permittivity, and pydefect 0.10.1 for the correction", "known_error": "Where two crystals' limits differed by 0.75 eV or more, the one with the lower value had reached the higher measured carrier density in 26 of 26 p-type pairs, mostly against three oxides, and 36 of 47 n-type ones, and in wide gaps the limits can be too hopeful by 0.7 eV or more."}, "notes": ["A limit is the Fermi level at which the first of these native defects costs nothing, and says nothing of whether a dopant dissolves or is shallow.", "The remaining notes are on the crystal's structure and ground state.", "The ground state's two gaps alone don't show whether spin–orbit coupling has inverted the bands.", "Without spin–orbit coupling, the gap in r²SCAN of a compound of Pb, Bi or Po can be far wider than the real one, as it is in PbTe and Bi₂Te₃.", "With spin–orbit coupling a gap in r²SCAN is usually too narrow, unless the bands are inverted, so it needn't be nearer the real one than the gap without."], "values": {"host_band_gap_eV": 0.7, "p_type_limit_above_valence_band_eV": -0.43, "n_type_limit_below_conduction_band_eV": -0.61, "growth_for_these_limits": "the best for each doping"}, "structure": {"cell": {"a": 6.34}, "sites": [["Bi", "4a", 0.3709, 0.3709, 0.3709], ["Rh", "4a", 0.0127, 0.0127, 0.0127], ["Se", "4a", 0.6219, 0.6219, 0.6219]], "relaxed_in": "r²SCAN", "starting_structure": "a calculated one from the Materials Project"}, "ground_state": {"method": "r²SCAN", "program": "our DFT code", "energy_above_hull_meV_per_atom": 0, "magnetic_order": "none"}, "notes_on_the_results": {"notes": ["The limits are from vacancies of Bi, Rh and Se; interstitial Bi, Rh and Se; the antisites Bi on Rh, Bi on Se, Rh on Bi, Rh on Se, Se on Bi and Se on Rh. Net charges are in brackets, with any spin. The elements' usual charges are no guide here, so each is taken with its electrons paired at growing charges of both signs, up to one that is too great for it, and beyond 4 only as far as its ions' full charges lead. Unpaired electrons are tried where one of those states has a level for them. A listed state needn't be the defect's stable one anywhere in the gap, and at a high charge may include carriers that the host traps beside it. A defect that rebuilds its bonds in a way that wasn't calculated may cost less, which would make a limit too hopeful. The supercell has 48 atoms, and its images lie 11.0 Å apart. There, at one k-point, VASP relaxed 138 defect structures with PBEsol, and then, with r²SCAN, each defect's best at each charge that it held. A relaxation stops, often at its first step in the second functional, once it is predicted to gain under 4 meV more in the first or 8 meV in the second, and that gain is counted. One that runs out of steps may have up to 50 meV left. The size correction (after Kumagai and Oba) uses a static permittivity of 35.", "Aligned by the mean electrostatic potential, HSE06's valence-band top lies 0.23 eV below r²SCAN's, and its conduction-band bottom 0.03 eV above r²SCAN's, whose gap is 0.44 eV with the supercell's settings. These values leave out spin–orbit coupling, which narrows the ground state's gap by 0.11 eV. The chemical potentials are bounded by the crystal's competing phases, calculated in our DFT code with r²SCAN at 0 K. Any lower form of its own formula is ignored.", "p-type limit: −0.43 eV, counted from the valence-band top into the gap, and so inside the band. Only with the Fermi level there would Se on Bi (+) cost nothing. This is in the growth that favours p-type doping most, with chemical potentials, counted from the elements at 0 K, of −0.28 eV for Bi, −0.11 eV for Rh and −1.05 eV for Se, in equilibrium with solid RhBi₂ from the Materials Project and solid RhBi from the Materials Project.", "In that growth, with the Fermi level at the valence-band top, the formation energies, in the order in which the donors would pin it, are 0.43 eV for Se on Bi (+), 2.88 eV for Bi on Rh (5+, spin 1/2), 2.51 eV for Bi on Rh (4+), 3.15 eV for Rh on Se (5+), 2.19 eV for interstitial Rh (3+), 1.50 eV for the Se vacancy (2+), 2.25 eV for Bi on Rh (3+, spin 1/2), 3.02 eV for Rh on Se (4+, spin 1/2), 3.98 eV for interstitial Bi (5+), 2.45 eV for the Rh vacancy (3+), 2.51 eV for Se on Rh (3+), 2.86 eV for the Bi vacancy (3+), 3.84 eV for interstitial Se (4+), 2.89 eV for Rh on Se (3+), 2.05 eV for Bi on Rh (2+), 2.31 eV for Se on Rh (2+, spin 1/2), 2.35 eV for interstitial Rh (2+, spin 1/2), 2.40 eV for the Bi vacancy (2+, spin 1/2), 2.49 eV for the Rh vacancy (2+, spin 1/2), 4.29 eV for interstitial Bi (3+), 3.98 eV for interstitial Se (2+), 2.12 eV for Rh on Se (+, spin 1), 2.16 eV for Se on Rh (+), 2.41 eV for Bi on Rh (+, spin 1/2), 2.45 eV for the Rh vacancy (+, spin 1), 2.45 eV for the Bi vacancy (+), 2.59 eV for interstitial Rh (+) and 5.74 eV for interstitial Bi (+). Se on Bi (+) has 3 Rh at 2.55 to 2.58 Å and 1 Se at 2.63 Å, where Bi had 3 Rh at 2.70 Å and 1 Se at 2.76 Å.", "n-type limit: −0.61 eV, counted from the conduction-band bottom into the gap, and so inside the band. Only with the Fermi level there would the Rh vacancy (3−) cost nothing. This is in the growth that favours n-type doping most, with chemical potentials, counted from the elements at 0 K, of −0.58 eV for Bi, 0.00 eV for Rh and −0.85 eV for Se, in equilibrium with elemental Rh and solid Rh₂Se₃ from the Materials Project.", "In that growth, with the Fermi level at the conduction-band bottom, the formation energies, in the order in which the acceptors would pin it, are 1.84 eV for the Rh vacancy (3−), 1.88 eV for the Rh vacancy (2−, spin 1/2), 1.13 eV for Bi on Se (−), 1.61 eV for Rh on Se (−), 2.11 eV for the Rh vacancy (−) and 2.67 eV for interstitial Rh (−). Around the Rh vacancy (3−), its 3 nearest Se (at first 2.56 Å away) move about 0.05 Å outwards, and its 3 nearest Bi (at first 2.70 Å away) move about 0.1 Å inwards.", "The Se vacancy (4+), the Se vacancy (3+), Bi on Se (+), Rh on Bi (2+), Rh on Bi (+), Rh on Se (2+), Se on Bi (3+) and Se on Bi (2+) are left out, since each doesn't hold that charge here, and takes electrons from the valence band or from distant atoms. Interstitial Bi (2+), the Bi vacancy (−), the Se vacancy (2−), the Se vacancy (−), interstitial Bi (−), interstitial Rh (3−), interstitial Rh (2−), interstitial Se (2−), interstitial Se (−), Bi on Rh (2−), Bi on Rh (−), Bi on Se (3−), Bi on Se (2−), Rh on Bi (2−), Rh on Bi (−), Rh on Se (3−), Rh on Se (2−), Se on Bi (−) and Se on Rh (−) are left out, since each doesn't hold that charge here, and gives electrons to the conduction band or to distant atoms. A hole or an electron in a wide orbital that is made of a band's own states is taken to move with that band's edge from r²SCAN to HSE06. The formation energies above include that change, which is 0.46 eV for the Bi vacancy (3+), 0.23 eV for the Rh vacancy (+, spin 1), 0.46 eV for the Rh vacancy (3+), 0.46 eV for the Rh vacancy (2+, spin 1/2), 0.07 eV for interstitial Bi (+), 0.46 eV for Bi on Rh (4+), 0.23 eV for Bi on Rh (3+, spin 1/2), 0.03 eV for Bi on Rh (+, spin 1/2), 0.69 eV for Bi on Rh (5+, spin 1/2), 0.23 eV for Rh on Se (+, spin 1), 0.92 eV for Rh on Se (3+), 0.92 eV for Rh on Se (5+), 0.92 eV for Rh on Se (4+, spin 1/2), 0.46 eV for Se on Rh (3+), 0.23 eV for Se on Rh (2+, spin 1/2), 0.07 eV for the Rh vacancy (3−) and 0.07 eV for interstitial Rh (−)."]}, "run_times": {"this_property": ["Our DFT code, HSE06 single point with band energies (12 atoms, 54 k-points, bands at 4 k-points): 3.2 min on 16 vCPUs (Intel Xeon).", "Our DFT code, HSE06 single point (12 atoms, 54 k-points): 29 s on 16 vCPUs (Intel Xeon).", "Our DFT code, r²SCAN single point with band energies (12 atoms, 5×5×5 k-mesh, bands at 4 k-points): 16 s on 4 vCPUs (Intel Xeon).", "Our DFT code, r²SCAN DFPT Γ-point phonons, permittivity and Born charges with their ground state (12 atoms, 250 k-points, 360-point k-mesh for the field's response in a reduced basis): 33 min on 16 vCPUs (Intel Xeon).", "pydefect, finite-size charge corrections, 180 runs: 1 to 5 s each on 4 vCPUs (AMD EPYC), summing to 6.2 min.", "Its runs, timed or not, include those on the perfect crystal, and any on an element, but not those behind its hull of competing phases."]}}